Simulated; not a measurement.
{"formula": "Sc6Au5", "space_group": "Immm", "property": "Mössbauer parameters", "of": {"nucleus": "197Au"}, "method": {"name": "r²SCAN", "program": "dft", "known_error": "Those of linear gold(I) were 11 to 38% too small, and those of square-planar gold(III) up to 1.9 mm/s off, most of all where the measured one is near zero."}, "notes": ["Spin–orbit coupling is left out, which can move the gradients at and beside Au. In our tests it moved some heavy elements' by next to nothing, and Bi's in Bi₂Se₃ by over half.", "The line was fitted to shifts from −1.47 to +2.45 mm/s, so one outside that range may be further off."], "caution": "Some of these results are doubtful; see the notes after them.", "structure": {"cell": {"a": 4.71, "b": 6.777, "c": 14.178}, "sites": [["Sc", "4g", 0, 0.2536, 0], ["Sc", "8l", 0, 0.2487, 0.3382], ["Au", "2b", 0, 0.5, 0.5], ["Au", "4i", 0, 0, 0.1761], ["Au", "4j", 0.5, 0, 0.3354]], "relaxed_in": "r²SCAN", "starting_structure": "a calculated one from the Alexandria database"}, "values": {"sites": {"Au1": {"isomer_shift_mm_per_s": null, "quadrupole_splitting_mm_per_s": -3.6, "Vzz_1e21_V_per_m2": -33.4, "asymmetry": 0.32, "Vzz_axis": "along b"}, "Au2": {"isomer_shift_mm_per_s": null, "quadrupole_splitting_mm_per_s": 0.44, "Vzz_1e21_V_per_m2": 4.08, "asymmetry": 0.26, "Vzz_axis": "along b"}, "Au3": {"isomer_shift_mm_per_s": null, "quadrupole_splitting_mm_per_s": 0.88, "Vzz_1e21_V_per_m2": 7.8, "asymmetry": 0.65, "Vzz_axis": "along b"}}}, "ground_state": {"method": "r²SCAN", "program": "dft", "energy_above_hull_meV_per_atom": 71, "magnetic_order": "none"}, "notes_on_the_results": {"notes": ["The parameters are for atoms at rest. Velocities are for the γ ray of 77.3 keV. The splitting has the sign of eQVzz, for the ground level's tabulated quadrupole moment Q of +547 mb (Stone, IAEA, INDC(NDS)-0833, 2021). A site's number counts its element's sites in the structure's order.", "At Au1 the isomer shift comes out as +6.54 mm/s.", "At Au2 the isomer shift comes out as +5.86 mm/s.", "At Au2, a coarser mesh of k-points changes the quadrupole splitting by 0.05 mm/s.", "At Au3 the isomer shift comes out as +6.14 mm/s.", "At Au3, a coarser mesh of k-points changes the quadrupole splitting by 0.04 mm/s.", "By Löwdin's projections in the DFT code, Au1's d orbitals hold 9.57 electrons, and dxy + dx²−y² − (dxz + dyz)/2 − dz² is +0.04, with z along the axis of Vzz; Au2's d orbitals hold 9.59 electrons, and dxy + dx²−y² − (dxz + dyz)/2 − dz² is 0.00, with z along the axis of Vzz; Au3's d orbitals hold 9.57 electrons, and dxy + dx²−y² − (dxz + dyz)/2 − dz² is −0.02, with z along the axis of Vzz. These counts move charge from anions to cations, so they compare only between sites with like neighbours, and to about 0.03 electron. A positive imbalance makes Vzz more positive, but uneven p orbitals, which aren't counted, often outweigh it.", "The isomer shift is against a source in Pt, from the density at the nucleus by a straight line that is fitted to the measured shifts of 12 sites. It misses those by nearly a fifth of their range, so the shift isn't given as a value."]}, "run_times": {"this_property": ["r²SCAN single point with electric field gradients (11 atoms, 960 k-points): 2.4 min on 4 vCPUs (Intel Xeon).", "r²SCAN single point with electric field gradients on a coarser k-mesh as a check (11 atoms, 432 k-points): 18 s on 4 vCPUs (AMD EPYC).", "r²SCAN single point (11 atoms, 432 k-points): 16 s on 16 vCPUs (AMD EPYC).", "Together these used 15 vCPU-minutes."]}}